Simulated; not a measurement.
{"formula": "TaSe2", "space_group": "R3m", "property": "effective masses", "method": {"name": "r²SCAN+rVV10 without spin–orbit coupling or phonons, as the bare bands' conductivity masses, averaged over each edge's carriers at 300 K", "program": "The DFT code and BoltzTraP2 26.3.1", "known_error": "We have no test on magnets, whose masses depend strongly on the functional."}, "notes": ["A carrier's mass is the harmonic mean over directions.", "The distance to the next band is the least at one k-point, among the states within 0.1 eV of the edge.", "The masses are averaged over magnetic domains.", "The moments are held in their order, which a real crystal may have lost at 300 K. Another order, even of nearly the same energy, can halve or double a heavy mass.", "The magnetic cell is 4 times as large as the crystal's primitive cell. That folds the bands, so the next band can be the same one, brought from another wavevector.", "The remaining notes are on the crystal's structure and ground state.", "The ground state's two gaps alone don't show whether spin–orbit coupling has inverted the bands.", "The magnetic orders were compared without spin–orbit coupling, which is strong on Ta, and can change which is lowest.", "r²SCAN+rVV10 can choose the wrong magnetic order, or give one to a crystal that really has none."], "caution": "Some of these results are doubtful; see the notes after them.", "structure": {"cell": {"a": 3.452, "c": 19.481}, "sites": [["Ta", "3a", 0, 0, 0], ["Se", "3a", 0, 0, 0.2479], ["Se", "3a", 0, 0, 0.419]], "relaxed_in": "r²SCAN+rVV10", "starting_structure": "a calculated one from the Materials Project"}, "values": {"electron_mass_mₑ": 2.0, "electron_masses_by_direction_mₑ": {"in the ab plane": 1.4, "along c": 12}, "electron_density_of_states_mass_mₑ": 4.7, "effective_density_of_conduction_states_at_300_K_per_cm3": 2.6e+20, "distance_to_the_next_conduction_band_of_its_spin_eV": 0.18, "hole_mass_mₑ": 1.3, "hole_masses_by_direction_mₑ": {"in the ab plane": 0.95, "along c": 7.8}, "hole_density_of_states_mass_mₑ": 4.4, "effective_density_of_valence_states_at_300_K_per_cm3": 2.3e+20, "distance_to_the_next_valence_band_of_its_spin_eV": 0.13}, "ground_state": {"method": "r²SCAN+rVV10", "program": "dft", "energy_above_hull_meV_per_atom": 0, "magnetic_order": "antiferromagnetic"}, "notes_on_the_results": {"notes": ["Spin–orbit coupling, which is left out, takes much of r²SCAN+rVV10's gap, so the real masses may be far from these, and even several times lighter.", "The gap of these bands, 0.19 eV, is well under HSE06's, 0.45, but HSE06 can overstate the gaps of such compounds, so either may be the nearer.", "The real crystal may be a metal, without these band edges.", "The remaining notes are on the crystal's structure and ground state.", "In its magnetic order, a distortion shifts atoms by up to 0.01 Å, which is averaged out in the structure that is given.", "Calculated moments can open a gap as narrow as this crystal's in one that is really a metal, as r²SCAN's do in TaSe₂, though a real gap may also be wider."]}, "run_times": {"this_property": ["r²SCAN+rVV10 single point with band energies, 7 runs (12 atoms, 800 k-points, spin-polarised): from 2.6 min (bands at 320 k-points) to 4.2 min (bands at 302 k-points) on 16 vCPUs, summing to 24 min.", "BoltzTraP2, band interpolation and Boltzmann transport (12 atoms, 10 bands, 685 irreducible k-points): 32 s on 4 vCPUs (Intel Xeon).", "Together these used 6.5 vCPU-hours."]}}